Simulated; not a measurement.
{"formula": "RbAgBrCl", "space_group": "Cmcm", "property": "band gap", "method": {"name": "HSE06, without phonons or spin–orbit coupling, but for the values that name the coupling", "program": "dft", "known_error": "In our tests on 80 compounds of Cu or Ag, HSE06 missed the measured gap by 0.35 eV on average, and was usually too narrow."}, "notes": ["HSE06's band edges were sought on its k-mesh, at points where the ground state's bands lie at or near their edges, and where its own levels pointed to a narrower gap. So a place that symmetry doesn't fix is usually taken from those bands, and is only rough.", "Coordinates of k are in the reciprocal axes of the conventional cell."], "structure": {"cell": {"a": 4.093, "b": 19.801, "c": 5.611}, "sites": [["Rb", "4c", 0, 0.0716, 0.25], ["Ag", "4c", 0, 0.3059, 0.25], ["Br", "4c", 0, 0.7089, 0.25], ["Cl", "4c", 0, 0.4357, 0.25]], "relaxed_in": "r²SCAN+rVV10", "starting_structure": "a calculated one, made by putting other elements into a structure from the Materials Project or the Crystallography Open Database and relaxing it with the learned potential PET-OMat"}, "values": {"band_gap_eV": 3.16, "gap_type": "indirect", "valence_top_at": "near k = (0.36, 0.03, 0.49)", "conduction_bottom_at": "Γ", "least_direct_gap_eV": 3.85, "least_direct_gap_at": "Γ", "band_gap_with_spin_orbit_eV": 3.13}, "ground_state": {"method": "r²SCAN+rVV10", "program": "dft", "energy_above_hull_meV_per_atom": 23, "band_gap_eV": 2.31, "magnetic_order": "none"}, "notes_on_the_results": {"notes": ["The gap with spin–orbit coupling is HSE06's, less the 0.03 eV that the coupling takes from the gap in r²SCAN on this structure."]}, "run_times": {"this_property": ["HSE06 single point with band energies (8 atoms, 48 k-points, bands at 1 k-point): 10 s on 16 vCPUs (AMD EPYC).", "r²SCAN single point, 2 runs (8 atoms): 10 s (40 k-points) and 18 s (160 k-points) on 4 vCPUs (Intel Xeon).", "r²SCAN single point with band energies, 4 runs (8 atoms, 40 k-points): from 14 s (bands at 8 k-points) to 26 s (bands at 77 k-points) on 4 vCPUs (Intel Xeon), summing to 75 s.", "r²SCAN+SOC single point with band energies (8 atoms, 40 k-points, with a search for the band edges over many further k-points): 18 s on 16 vCPUs (Intel Xeon).", "Together these used 14 vCPU-minutes.", "Of these, the runs added for a study of the band edges with spin–orbit coupling (methods run: r²SCAN, r²SCAN+SOC) used 12 vCPU-minutes.", "A calculation may also rest on runs that weren't added for it."]}}